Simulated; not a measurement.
{"formula": "Cd3TeS2", "space_group": "Fdd2", "property": "point defect", "of": {"defect": "Te on Cd's site", "site": ["Cd", "16b", 0.0182, 0.0783, 0.511]}, "method": {"name": "HSE06 supercell at one k-point, with the atoms held where r²SCAN+rVV10 left them after a search in PBEsol, and corrected for its size", "program": "VASP 6.6.1, with our DFT code for the band gap and the permittivities, and pydefect 0.10.1 for the correction"}, "notes": ["Charges from +4 to −2 were calculated, in a supercell of 72 atoms whose images lie 12.1 Å apart. There, at one mean-value k-point, away from Γ, VASP relaxed 29 defect structures with PBEsol, and then, with r²SCAN+rVV10, the best at each charge that the defect held. A relaxation stops, often at its first step in the second functional, once it is predicted to gain under 4 meV more in the first or 8 meV in the second, and that gain is counted. One that runs out of steps may have up to 50 meV left. The size correction (after Kumagai and Oba) uses a static permittivity of 9.8 to 9.9 by axis. Of three sites it is on the one that is lowest at a charge of +4, by 0.26 and 0.28 eV in PBEsol. Its other charges were started only there, and on another site its levels may differ.", "Only the nearest neighbours are listed, so longer bonds may be left out.", "The remaining notes are on the crystal's structure and ground state.", "Without spin–orbit coupling, a narrow gap in r²SCAN+rVV10 of a compound of Sb, Te, Hg or Tl can be too wide as well as too narrow."], "structure": {"cell": {"a": 8.579, "b": 25.74, "c": 12.114}, "sites": [["Cd", "16b", 0.0005, 0.2406, 0], ["Cd", "16b", 0.0184, 0.4186, 0.5164], ["Cd", "16b", 0.0182, 0.0783, 0.511], ["Te", "16b", 0.0017, 0.3295, 0.1331], ["S", "8a", 0, 0, 0.1355], ["S", "8a", 0, 0, 0.6361], ["S", "16b", 0.0006, 0.164, 0.1334]], "relaxed_in": "r²SCAN+rVV10", "starting_structure": "a calculated one from the Alexandria database"}, "values": {"host_band_gap_eV": 1.67, "stable_charges": [2, 1, 0, -1], "transition_levels": [{"charges": "+2/+1", "above_valence_band_eV": 0.42, "below_conduction_band_eV": 1.25}, {"charges": "+1/0", "above_valence_band_eV": 0.85, "below_conduction_band_eV": 0.82}, {"charges": "0/-1", "above_valence_band_eV": 1.54, "below_conduction_band_eV": 0.13}]}, "ground_state": {"method": "r²SCAN+rVV10", "program": "our DFT code", "energy_above_hull_meV_per_atom": 23, "magnetic_order": "none"}, "notes_on_the_results": {"notes": ["VASP then ran HSE06 on five of the defect's structures and on the perfect cell, with the atoms held. Those are the states that were stable in r²SCAN or might become so, and the hybrid hasn't tested any other charge. The valence-band top is the perfect cell's highest level, moved by r²SCAN's step from its k-point to the true top, and the gap of 1.7 eV is HSE06's by our DFT code. These values leave out spin–orbit coupling, which narrows the ground state's gap by 0.10 eV.", "As the Fermi level rises through the gap, the defect's charge goes from +2 to +1, then 0, then −1. (+2/+1) lies 0.42 eV above the valence-band top and 1.25 eV below the conduction-band bottom. (+1/0) lies 0.85 eV above the valence-band top and 0.82 eV below the conduction-band bottom. (0/−1) lies 1.54 eV above the valence-band top and 0.13 eV below the conduction-band bottom.", "Counting from the valence-band top, the study from r²SCAN+rVV10's energies, in the same gap, has (+2/+1) at 0.37 eV; (+1/0) at 0.88 eV; (0/−1) at 1.39 eV.", "At a charge of +2, it has 2 S at 2.64 Å and 2 Te at 2.82 to 2.89 Å, where Cd had 2 S at 2.53 Å and 2 Te at 2.79 Å. At a charge of +1, with one unpaired electron and 85% of the atoms' spin on two Te, it has 2 S at 2.62 to 2.65 Å and 2 Te at 2.84 to 3.29 Å, where Cd had 2 S at 2.53 Å and 2 Te at 2.79 Å, and lies 0.6 Å off the site. At a charge of 0, it has 2 S at 2.64 to 2.67 Å and 1 Te at 2.83 Å, where Cd had 2 S at 2.53 Å and 2 Te at 2.79 Å (of which 1 Te is now 3.58 Å away), and lies 0.9 Å off the site. At a charge of −1, with one unpaired electron and 58% of the atoms' spin on one Te, it has 2 S at 2.50 to 2.89 Å, 1 Cd at 2.85 Å and 1 Te at 3.33 Å, where Cd had 2 S at 2.53 Å and 2 Te at 2.79 Å (of which 1 Te is now 3.54 Å away), and lies 1.3 Å off the site, and one S atom has moved 0.9 Å away from the defect's site."], "on_the_method": {"known_error": "This sort of defect wasn't checked systematically, but donors' levels deeper than 0.1 eV were 0.3 eV from measured ones on average, and anion vacancies' 0.5 eV."}}, "run_times": {"this_property": ["Our DFT code, r²SCAN single point (24 atoms, 15 k-points): 34 s on 4 vCPUs (AMD EPYC).", "Our DFT code, r²SCAN single point (24 atoms, 75 k-points): 25 s on 16 vCPUs (AMD EPYC).", "Our DFT code, r²SCAN single point with band energies (24 atoms, 15 k-points, bands at 33 k-points): 31 s on 16 vCPUs (AMD EPYC).", "Our DFT code, r²SCAN single point with band energies (24 atoms, 15 k-points, bands at 4 k-points): 37 s on 4 vCPUs (AMD EPYC).", "Our DFT code, HSE06 single point (24 atoms, 32 k-points): 5.4 min on 32 vCPUs (AMD EPYC).", "Our DFT code, r²SCAN single point with band energies (24 atoms, 32 k-points, bands at 4 k-points): 42 s on 4 vCPUs (AMD EPYC).", "Our DFT code, r²SCAN DFPT Γ-point phonons, permittivity and Born charges with their ground state (24 atoms, 48 k-points, further k-points of its own for the field's response): 7.0 min on 16 vCPUs (AMD EPYC).", "pydefect, finite-size charge corrections, 31 runs: 2 to 3 s each on 4 vCPUs, summing to 67 s.", "Its runs, timed or not, include those on the perfect crystal, and the semilocal search for the defect's structures."]}}